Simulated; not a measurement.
{"material": "amorphous SiO₂/largely crystalline HfO₂ with an oxide layer of 75% Al and 25% Pb", "family": "dipole layers between amorphous silica and largely crystalline hafnia", "design": {"dopant": "Pb", "codopant": "Al", "share": 75}, "added_cations_1e14_per_cm2": {"Al": 5.44, "Pb": 1.81}, "method": "Learned potentials made this structure. NEP89 quenched the two films, and PET-MAD relaxed them, and then, with every mass set to 25 u, melted the middle of the stack at 5000 K, held it at 3200 K for 4.5 ps, cooled it to 1400 K in 9 ps and then to 100 K, and relaxed it. r²SCAN at 500 eV (PAW, Γ point, dipole correction) then relaxed it for up to 12 steps, towards 0.12 eV/Å. Atoms tagged 0 stayed where the potentials put them, and those tagged 2 moved as one body. The undoped stacks' and crystalline oxides' values were calculated beforehand in the DFT code, with the same PAW files. A threshold shift is the vacuum step of a blank, which is the same stack with a layer of HfO₂, less this stack's.", "check_against_measurements": "This method missed its check: for six elements, differences between mean shifts were 0.32 V off, where 0.25 was allowed and predicting no change gives 0.44. That supports a large change's direction, and not its size. The other quantities are unchecked. Measured with Al alone, in other stacks: +40 mV for each 10¹⁴/cm² (Suarez-Segovia et al., IEEE Electron Device Letters), and +0.12 V for 0.56 nm of its oxide (Zheng et al., IEEE Transactions on Electron Devices, 2022). No measured shift was compared for Pb.", "limits": "There is no silicon channel, gate metal or fixed charge, and the layer was put at the interface by hand. The potentials have no explicit long-range electrostatics. PET-MAD's energies favour large dipoles more than r²SCAN's do, so it probably exaggerates differences between layers. The slab's free faces can set its gap. The melt's height is fixed by an assumed volume for each oxide, which the added thickness mostly repeats.", "note": "This is one small glass. Its step scatters from glass to glass by 0.6 to 1.2 V, depending on the layer, so only the mean of many is a prediction. A state's shares are as the DFT code divides it among the atoms, and another division would give other shares.", "zero_of_the_shifts": "The blank only adds HfO₂ to HfO₂, which should shift nothing, yet its vacuum step lies 0.26 ± 0.05 V from that of the stack with no layer, for an unknown cause. So the zero of these shifts is unsure by about that much, and those from the blank were mostly more negative than the measured ones. This layer's mean shift is negative from the blank and positive from the stack with no layer, so the calculation doesn't show which way it moves a threshold.", "threshold_shift_of_all_cells_V": {"mean": -0.208, "standard_error": 0.081, "cells": 128, "mean_from_the_stack_with_no_layer": 0.057}, "r2SCAN": {"vacuum_step_hafnia_less_silica_eV": -1.808, "slab_gap_eV": 4.268, "highest_filled_state_shares": {"Si": 0.01, "O": 0.94, "Hf": 0.02, "Pb": 0.0, "Al": 0.03}, "lowest_empty_state_shares": {"Si": 0.0, "O": 0.4, "Hf": 0.58, "Pb": 0.02, "Al": 0.0}, "threshold_shift_V": 0.39, "largest_force_left_eV_per_angstrom": 0.112, "dopants": {"Al": {"effective_coordination_number": 3.82, "oxygen_bond_angstrom": 1.757, "share_of_its_oxygens_on_Si": 0.37, "share_of_its_oxygens_on_Hf": 0.53}, "Pb": {"effective_coordination_number": 4.06, "oxygen_bond_angstrom": 2.429, "share_of_its_oxygens_on_Si": 0.22, "share_of_its_oxygens_on_Hf": 0.67}}, "Si_O_Si_bridges": 44, "oxygens_on_one_Si": 8, "O_O_bonds": 0}, "structure_from_the_learned_potentials": {"cell_angstrom": [10.5, 10.5, 29.0], "elements": "Si O O Si Si Si Si O O Si Si O Si O O O O O O Si O O Si O O O O Si O Si O Si O O O O O O Si O O O Si O Si O Si Si O Si O Si Si O O Si O O O O O O O Si O Si O O O O O O O O O Hf Hf Hf O O O Hf O Hf O Hf O Hf Hf Hf O O O Hf O O Hf Hf O O Hf Hf O O O Hf O O Hf O O Hf O O O O O Hf Hf O O Hf O O Hf O O Hf Hf O O O O O O O O O O O Hf O O O Pb O O O Al O Pb O O Al O O Al O O Al Al Al O", "tags": "0001100000110101011101100110010111110111010011111000110111100100101010101212122222122221221121121121212111221112112121221122122221112112112111221111111111111111111", "positions_angstrom": [[0.76, 0.581, 6.05], [4.452, 4.374, 8.216], [8.65, 3.185, 6.939], [3.557, 3.377, 12.186], [9.67, 4.887, 10.66], [4.683, 7.5, 6.749], [5.706, 1.906, 6.142], [0.191, 9.733, 6.756], [2.17, 0.05, 5.397], [8.631, 1.666, 6.35], [6.134, 7.236, 10.706], [4.577, 7.436, 10.421], [9.533, 9.768, 7.899], [0.35, 4.789, 13.843], [4.379, 6.017, 6.136], [10.152, 3.595, 11.511], [1.183, 1.844, 6.975], [1.626, 0.253, 11.079], [8.446, 5.419, 11.586], [9.748, 0.983, 13.351], [5.341, 3.475, 5.878], [5.789, 10.348, 9.618], [7.082, 4.948, 12.328], [3.704, 10.429, 7.652], [3.813, 7.754, 8.105], [4.137, 9.894, 11.565], [0.111, 6.186, 10.512], [9.352, 4.511, 7.543], [2.787, 3.875, 6.239], [1.29, 6.171, 13.88], [4.206, 8.718, 5.759], [0.601, 3.547, 12.81], [10.186, 9.977, 9.376], [5.193, 7.04, 18.0], [0.447, 2.089, 13.51], [6.321, 0.639, 12.262], [7.197, 1.58, 5.599], [6.572, 8.632, 11.412], [3.302, 4.241, 9.345], [6.037, 5.972, 11.684], [8.646, 0.603, 7.592], [4.037, 3.775, 10.693], [1.56, 3.396, 7.186], [2.054, 3.38, 8.732], [3.298, 7.232, 9.519], [2.039, 3.864, 12.23], [1.016, 7.33, 11.177], [3.184, 0.645, 11.182], [2.025, 8.03, 10.101], [7.62, 7.162, 7.898], [9.89, 1.242, 5.356], [4.726, 0.668, 8.682], [5.756, 10.037, 11.257], [3.471, 1.756, 12.332], [8.622, 8.436, 7.895], [0.167, 10.064, 10.911], [7.075, 6.905, 9.41], [3.684, 1.282, 9.767], [6.849, 3.391, 12.172], [9.582, 4.357, 9.139], [0.354, 4.46, 6.907], [0.111, 8.599, 11.616], [4.675, 0.869, 5.422], [4.265, 4.461, 6.591], [9.661, 0.428, 11.848], [3.661, 10.243, 6.027], [2.727, 5.732, 9.521], [8.454, 5.859, 7.314], [1.803, 6.653, 12.406], [5.608, 1.663, 7.759], [6.879, 5.258, 13.988], [6.298, 7.531, 7.011], [7.394, 5.667, 16.542], [6.595, 1.551, 23.641], [10.4, 6.632, 18.033], [5.157, 1.55, 22.116], [6.021, 1.477, 18.393], [10.413, 5.046, 22.111], [6.269, 10.299, 21.829], [9.04, 5.044, 23.579], [3.744, 6.806, 21.636], [10.407, 1.55, 22.112], [10.332, 8.9, 16.536], [5.155, 8.551, 22.121], [3.742, 10.303, 21.633], [7.742, 10.298, 23.213], [9.002, 3.29, 21.628], [3.694, 6.728, 19.535], [7.745, 6.798, 23.214], [7.746, 3.295, 23.211], [1.217, 1.152, 16.305], [10.184, 4.978, 20.034], [3.784, 8.555, 23.593], [1.035, 4.961, 18.473], [7.722, 5.148, 19.312], [8.995, 6.8, 21.629], [3.268, 10.272, 19.552], [8.69, 10.268, 19.374], [1.343, 8.55, 23.64], [9.478, 0.634, 17.677], [2.492, 6.8, 23.218], [8.708, 3.271, 19.466], [6.278, 3.298, 21.82], [10.103, 1.556, 19.962], [2.494, 6.388, 17.798], [3.538, 3.283, 19.542], [1.029, 3.298, 21.82], [6.601, 5.046, 23.641], [0.896, 1.692, 18.317], [4.903, 8.666, 19.955], [2.42, 5.049, 19.926], [2.494, 3.298, 23.215], [4.886, 1.516, 20.034], [2.434, 8.308, 19.597], [1.022, 6.8, 21.827], [7.641, 8.153, 19.306], [1.02, 10.301, 21.827], [9.023, 6.773, 19.536], [2.49, 10.301, 23.217], [9.036, 8.55, 23.584], [4.888, 3.181, 18.061], [3.837, 6.798, 16.062], [3.785, 1.55, 23.59], [3.751, 3.296, 21.632], [6.114, 4.889, 17.939], [6.27, 6.801, 21.83], [1.349, 5.047, 23.641], [10.406, 8.551, 22.113], [5.162, 5.047, 22.117], [4.885, 4.968, 16.158], [7.583, 1.512, 19.741], [10.068, 8.64, 19.856], [8.992, 10.301, 21.627], [4.981, 5.048, 19.858], [6.851, 10.104, 18.165], [6.596, 8.549, 23.644], [10.109, 3.431, 17.999], [8.116, 7.934, 14.814], [1.343, 1.553, 23.642], [2.145, 3.335, 17.991], [1.265, 8.247, 17.866], [7.337, 3.098, 17.789], [3.789, 5.049, 23.586], [9.036, 1.545, 23.586], [8.447, 3.621, 15.746], [5.383, 7.484, 15.162], [0.37, 7.332, 14.409], [4.346, 4.042, 13.374], [6.969, 6.742, 15.135], [8.423, 1.702, 13.84], [3.301, 0.156, 15.782], [2.36, 1.605, 19.804], [6.27, 2.658, 14.84], [10.329, 0.115, 16.224], [2.566, 5.972, 14.825], [4.303, 0.242, 17.857], [5.426, 4.178, 14.675], [9.992, 10.263, 14.474], [2.738, 8.565, 16.46], [6.084, 8.536, 18.634], [6.815, 1.996, 13.22], [9.705, 8.422, 14.913], [1.529, 10.212, 18.413]]}, "structure_after_r2SCAN": {"cell_angstrom": [10.5, 10.5, 29.0], "elements": "Si O O Si Si Si Si O O Si Si O Si O O O O O O Si O O Si O O O O Si O Si O Si O O O O O O Si O O O Si O Si O Si Si O Si O Si Si O O Si O O O O O O O Si O Si O O O O O O O O O Hf Hf Hf O O O Hf O Hf O Hf O Hf Hf Hf O O O Hf O O Hf Hf O O Hf Hf O O O Hf O O Hf O O Hf O O O O O Hf Hf O O Hf O O Hf O O Hf Hf O O O O O O O O O O O Hf O O O Pb O O O Al O Pb O O Al O O Al O O Al Al Al O", "tags": "0001100000110101011101100110010111110111010011111000110111100100101010101212122222122221221121121121212111221112112121221122122221112112112111221111111111111111111", "positions_angstrom": [[0.76, 0.581, 6.05], [4.452, 4.374, 8.216], [8.65, 3.185, 6.939], [3.622, 3.368, 12.164], [9.705, 4.917, 10.637], [4.683, 7.5, 6.749], [5.706, 1.906, 6.142], [0.191, 9.733, 6.756], [2.17, 0.05, 5.397], [8.631, 1.666, 6.35], [6.142, 7.239, 10.698], [4.584, 7.445, 10.429], [9.533, 9.768, 7.899], [0.468, 4.83, 13.845], [4.379, 6.017, 6.136], [10.215, 3.653, 11.515], [1.183, 1.844, 6.975], [1.663, 0.236, 11.089], [8.49, 5.455, 11.567], [9.826, 1.014, 13.31], [5.341, 3.475, 5.878], [5.79, 10.337, 9.609], [7.132, 4.955, 12.284], [3.704, 10.429, 7.652], [3.813, 7.754, 8.105], [4.176, 9.899, 11.58], [0.123, 6.225, 10.466], [9.352, 4.511, 7.543], [2.787, 3.875, 6.239], [1.422, 6.206, 13.835], [4.206, 8.718, 5.759], [0.68, 3.594, 12.795], [10.206, 9.979, 9.366], [5.399, 7.083, 17.917], [0.506, 2.134, 13.485], [6.379, 0.649, 12.23], [7.197, 1.58, 5.599], [6.593, 8.627, 11.413], [3.31, 4.235, 9.343], [6.058, 5.956, 11.658], [8.646, 0.603, 7.592], [4.086, 3.751, 10.665], [1.56, 3.396, 7.186], [2.054, 3.38, 8.732], [3.312, 7.228, 9.517], [2.116, 3.893, 12.208], [1.035, 7.355, 11.138], [3.215, 0.639, 11.183], [2.039, 8.052, 10.063], [7.62, 7.162, 7.898], [9.89, 1.242, 5.356], [4.726, 0.668, 8.682], [5.791, 10.038, 11.245], [3.494, 1.754, 12.333], [8.622, 8.436, 7.895], [0.199, 10.073, 10.891], [7.077, 6.899, 9.407], [3.691, 1.28, 9.768], [6.933, 3.392, 12.141], [9.582, 4.357, 9.139], [0.354, 4.46, 6.907], [0.137, 8.617, 11.614], [4.675, 0.869, 5.422], [4.265, 4.461, 6.591], [9.707, 0.474, 11.807], [3.661, 10.243, 6.027], [2.746, 5.726, 9.55], [8.454, 5.859, 7.314], [1.858, 6.668, 12.338], [5.608, 1.663, 7.759], [6.968, 5.274, 13.938], [6.298, 7.531, 7.011], [7.559, 5.715, 16.444], [6.794, 1.592, 23.543], [10.601, 6.67, 17.949], [5.356, 1.591, 22.017], [6.225, 1.518, 18.292], [10.612, 5.087, 22.013], [6.469, 10.34, 21.73], [9.239, 5.085, 23.481], [3.943, 6.847, 21.538], [10.606, 1.591, 22.014], [10.487, 8.947, 16.473], [5.354, 8.592, 22.023], [3.941, 10.344, 21.535], [7.942, 10.34, 23.115], [9.201, 3.331, 21.53], [3.89, 6.772, 19.437], [7.944, 6.839, 23.115], [7.945, 3.336, 23.113], [1.389, 1.181, 16.226], [10.385, 5.022, 19.939], [3.983, 8.596, 23.495], [1.24, 5.0, 18.38], [7.927, 5.197, 19.207], [9.195, 6.841, 21.531], [3.471, 10.318, 19.455], [8.871, 10.298, 19.286], [1.542, 8.592, 23.542], [9.656, 0.682, 17.601], [2.692, 6.841, 23.12], [8.91, 3.308, 19.362], [6.478, 3.339, 21.722], [10.298, 1.604, 19.868], [2.694, 6.43, 17.71], [3.734, 3.318, 19.446], [1.228, 3.339, 21.722], [6.8, 5.087, 23.543], [1.098, 1.732, 18.228], [5.111, 8.714, 19.86], [2.618, 5.092, 19.834], [2.694, 3.339, 23.116], [5.081, 1.545, 19.932], [2.64, 8.352, 19.5], [1.221, 6.841, 21.729], [7.839, 8.202, 19.23], [1.219, 10.342, 21.729], [9.219, 6.814, 19.44], [2.69, 10.342, 23.119], [9.235, 8.591, 23.486], [5.084, 3.22, 17.975], [4.0, 6.838, 15.967], [3.985, 1.592, 23.491], [3.95, 3.338, 21.534], [6.307, 4.934, 17.857], [6.47, 6.842, 21.732], [1.548, 5.088, 23.542], [10.606, 8.592, 22.015], [5.361, 5.088, 22.018], [5.028, 5.005, 16.104], [7.775, 1.551, 19.646], [10.275, 8.68, 19.758], [9.191, 10.342, 21.528], [5.177, 5.093, 19.769], [7.043, 10.138, 18.067], [6.795, 8.59, 23.545], [10.306, 3.476, 17.902], [8.267, 7.962, 14.702], [1.542, 1.594, 23.544], [2.349, 3.37, 17.905], [1.447, 8.294, 17.78], [7.536, 3.147, 17.7], [3.988, 5.09, 23.487], [9.235, 1.586, 23.488], [8.582, 3.675, 15.627], [5.531, 7.527, 15.057], [0.54, 7.372, 14.417], [4.431, 4.017, 13.348], [7.112, 6.783, 15.044], [8.491, 1.695, 13.82], [3.467, 0.205, 15.682], [2.554, 1.646, 19.715], [6.372, 2.677, 14.807], [10.493, 0.156, 16.15], [2.736, 6.004, 14.73], [4.49, 0.288, 17.755], [5.53, 4.192, 14.625], [10.117, 10.294, 14.414], [2.918, 8.609, 16.375], [6.287, 8.576, 18.546], [6.891, 1.997, 13.185], [9.848, 8.462, 14.849], [1.729, 10.256, 18.327]]}, "run_times": ["melt and quench of 2 cells with the learned potential PET-MAD, 64 runs (163 atoms): 2,264 to 5,360 s each on 4 vCPUs (AMD EPYC, Intel Xeon).", "r²SCAN relaxation, 128 runs (163 atoms): 98 to 851 s each on 16 vCPUs (AMD EPYC, Intel Xeon).", "HSE06 single point, 4 runs (163 atoms): 408 to 839 s each on 16 vCPUs (AMD EPYC, Intel Xeon)."]}